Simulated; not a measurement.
{"formula": "CuGaTe2", "space_group": "I-42d", "property": "the gap and the moments in a hybrid functional", "method": {"name": "a hybrid functional, starting from the crystal as relaxed in r²SCAN+rVV10", "program": "dft", "settings": {"hybrid": "r2SCAN0"}, "run_in": "r²SCAN0", "as_run": ["The DFT code calculated the crystal as relaxed in r²SCAN+rVV10, with no atom moved, in r²SCAN0, which has 25% exact exchange at every range, with the rest of exchange and correlation from r²SCAN."], "in_general": "Bands and any moments are made self-consistent in the hybrid from the ground state's magnetic order, with atoms held and without spin–orbit coupling. The less a crystal screens, the more exact exchange it needs. In our tests against 125 nonmagnetic solids' measured gaps, HSE06 was mostly nearer where PBE0 gave under 5 eV, which averaged 0.5 too wide. PBE0 was nearer above. Beyond 6.5 eV both fell short. The DFT code gives the levels and the moments, and our own scripts find the band edges among them.", "caveats": ["Spin–orbit coupling, which is left out, may narrow this gap. In our tests on 257 tellurides, pooled over methods from PBE and r²SCAN to hybrids and G₀W₀, it took 0.2 eV off the gap in the median, and up to 0.6."]}, "notes": ["The DFT code calculated the crystal as relaxed in r²SCAN+rVV10, with no atom moved, in r²SCAN0, which has 25% exact exchange at every range, with the rest of exchange and correlation from r²SCAN."], "values": {"band_gap_by_r²SCAN0_in_eV": 2.24}, "structure": {"cell": {"a": 6.002, "c": 11.954}, "sites": [["Cu", "4a", 0, 0, 0], ["Ga", "4b", 0, 0, 0.5], ["Te", "8d", 0.2382, 0.25, 0.125]], "relaxed_in": "r²SCAN+rVV10", "starting_structure": "a calculated one from the Materials Project"}, "notes_on_the_results": {"notes": ["Band gap (r²SCAN0): 2.24 eV, direct, at Γ. Spin–orbit coupling, which is left out, may narrow this gap. In our tests on 257 tellurides, pooled over methods from PBE and r²SCAN to hybrids and G₀W₀, it took 0.2 eV off the gap in the median, and up to 0.6. r²SCAN+rVV10's own gap is 0.78 eV, and direct."]}, "run_times": {"this_calculation": ["r²SCAN0 single point (8 atoms, 75 k-points): 27 s on 16 vCPUs (AMD EPYC).", "r²SCAN0 single point with band energies (8 atoms, 75 k-points, bands at 3 k-points): 66 s on 16 vCPUs (Intel Xeon).", "Together these used 25 vCPU-minutes."]}}